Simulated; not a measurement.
{"formula": "Li3As", "space_group": "P6_3/mmc", "property": "dielectric response", "method": {"name": "r²SCAN perturbation theory, at 0 K", "program": "dft", "known_error": "In our tests against measurements, in r²SCAN, electronic permittivities of main-group and closed-shell compounds were typically 4% too high (65 crystals), and static ones under 20 were 4% off (85, mostly measured at room temperature)."}, "notes": ["In our tests on crystals that have gaps under 1.5 eV and no Pb or Bi, the electronic permittivity was up to 40% off.", "The indices and the reflectance, at normal incidence, hold well below the gap and above the vibrations, and the polarisability is by Clausius and Mossotti's relation.", "Tensors have x along a and y in the plane of a and b, and a Born tensor is that of the atom at its site's listed position, with a row for each direction of the field. An element's sites are numbered in the structure's order.", "The listed frequencies are harmonic, at Γ and transverse, with each degenerate set given once. Stability away from Γ wasn't calculated."], "caution": "Some of these results are doubtful; see the notes after them.", "structure": {"cell": {"a": 4.353, "c": 7.772}, "sites": [["Li", "2b", 0, 0, 0.25], ["Li", "4f", "1/3", "2/3", 0.5848], ["As", "2c", "1/3", "2/3", 0.25]], "relaxed_in": "r²SCAN", "starting_structure": "a measured one from the Crystallography Open Database"}, "values": {"static_permittivity": 11.2, "electronic_permittivity": 6.54, "ionic_permittivity": 4.68, "refractive_index": 2.56, "principal_refractive_indices": [2.557, 2.557, 2.557], "birefringence": 0.0, "reflectance_below_the_gap": 0.192, "electronic_polarisability_Å3_per_formula_unit": 9.87, "static_permittivity_tensor": [[11.3, 0, 0], [0, 11.3, 0], [0, 0, 11.0]], "electronic_permittivity_tensor": [[6.54, 0, 0], [0, 6.54, 0], [0, 0, 6.54]], "born_charges_e": [{"site": "Li1", "mean": 0.81, "tensor": [[1.0, 0, 0], [0, 1.0, 0], [0, 0, 0.42]]}, {"site": "Li2", "mean": 0.87, "tensor": [[0.8, 0, 0], [0, 0.8, 0], [0, 0, 1.03]]}, {"site": "As", "mean": -2.55, "tensor": [[-2.59, 0, 0], [0, -2.59, 0], [0, 0, -2.48]]}], "infrared_active_frequencies_cm-1": [193, 239, 305, 437], "permittivity_that_each_adds": [0.59, 2.94, 0.91, 0.24], "other_optical_frequencies_cm-1": [84, 145, 215, 218, 304, 307, 333, 439, 441, 471], "highest_polar_longitudinal_frequency_cm-1": 453}, "measured": ["Measured: refractive index 2.28 (at 589 nm).", "Measured: refractive index 2.28 (at 589 nm, only one index listed)."], "ground_state": {"method": "r²SCAN", "program": "dft", "energy_above_hull_meV_per_atom": 0, "magnetic_order": "none"}, "notes_on_the_results": {"notes": ["The k-mesh may be coarse for the vibrations. It wasn't refined further, since a small error in their forces would change the static permittivity by under 4%.", "Of the 4.68 that the ions add to the mean permittivity, 2.94 comes from the vibration at 239 cm⁻¹ (kinetic energy 81% Li and 19% As), 0.91 from that at 305 cm⁻¹ (89% Li and 11% As) and 0.59 from that at 193 cm⁻¹ (89% Li and 11% As). The polar vibrations' mean frequency, weighted by what each adds and taken over inverse squares, is 245 cm⁻¹.", "The lowest optical vibration's kinetic energy is 92% As, and the highest one's 100% Li.", "The structure's symmetry forbids piezoelectricity.", "The remaining notes are on the crystal's structure and ground state.", "Learned potentials relaxed some other structures of this formula and put them higher, and DFT didn't calculate them, so one may still be lower.", "At its size, the gap in r²SCAN is typically 20 to 40% too narrow, by our tests, and can be under half the real one."]}, "run_times": {"this_property": ["r²SCAN DFPT Γ-point phonons, permittivity and Born charges with their ground state (8 atoms, 144 k-points, further k-points of its own for the field's response): 15 s on 16 vCPUs (Intel Xeon)."]}}